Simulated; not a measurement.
{"formula": "Cs2PrNpO6", "space_group": "Fm-3m", "property": "relaxed structure and formation energy", "method": {"name": "r²SCAN", "program": "Our DFT code, and our DFT code for spin–orbit coupling", "known_error": "On compounds of Pa to Cm in our tests, with or without rVV10, it missed over 50 measured formation enthalpies by 0.07 to 0.08 eV per atom and 147 volumes by 2.2% on average."}, "notes": ["A learned potential took the relaxation's first steps, and DFT finished it. No distortion of lower symmetry was looked for, except any that an order of spins or orbitals brings, so the crystal may be unstable against one.", "The values with spin–orbit coupling rest on a further run, with no atom moved. All the others leave it out. With Pa to Cm we haven't tested the coupling's effect on the formation energy against measurement, and it can differ much between functionals and between programs.", "The hull is built from a list of measured and predicted phases of these elements, in the same method. Most of those were relaxed by a learned potential and then loosely by DFT, which in a few left the potential's cell as it was.", "The formation energy is relative to bcc Cs, double hcp Pr, α-Np and O₂ molecules.", "Our list of phases has no other structure of this formula, so none was compared.", "Pr is calculated as trivalent, with its 4f electrons held in the core, so their moment and levels are left out. Its PAW file is pslibrary's, regenerated with an added f projector that was set by agreement with VASP.", "Neptunium has no stable isotope, so this crystal is radioactive.", "With spin–orbit coupling a gap in r²SCAN is usually too narrow, so it needn't be nearer the real one than the gap without."], "values": {"formation_energy_eV_per_atom": -2.753, "energy_above_hull_meV_per_atom": 48, "band_gap_eV": 1.35, "gap_is_direct": true, "least_direct_gap_eV": 1.35, "density_g_per_cm3": 6.89, "volume_Å3_per_atom": 17.83, "magnetic_order_without_4f_moments": "none", "formation_energy_with_spin_orbit_eV_per_atom": -2.793, "band_gap_with_spin_orbit_eV": 0.92, "least_direct_gap_with_spin_orbit_eV": 0.95, "dimensions_of_bonding": 3, "is_polar": false, "nearest_neighbours_Å": {"Np–O": 2.03, "Pr–O": 2.44, "Cs–O": 3.17}, "neighbours": {"Cs": "12 O at 3.17 Å [CsO₁₂ cuboctahedron]", "Pr": "6 O at 2.44 Å [PrO₆ octahedron]", "Np": "6 O at 2.03 Å [NpO₆ octahedron]", "O": "1 Np at 2.03 Å, 1 Pr at 2.44 Å and 4 Cs at 3.17 Å"}, "shortest_distances_of_other_pairs_Å": {"Cs–Pr": 3.87, "Cs–Np": 3.87}, "lowest_mixture_of_other_formulas": [{"formula": "Cs2NpO4", "space_group": "I4/mmm", "share_of_atoms": 0.583, "formation_energy_eV_per_atom": -2.701, "structure_is_from": "the Materials Project"}, {"formula": "Pr6NpO12", "space_group": "R-3", "share_of_atoms": 0.317, "formation_energy_eV_per_atom": -3.566, "structure_is_from": "Alexandria"}, {"formula": "CsO2", "space_group": "C2/c", "share_of_atoms": 0.1, "formation_energy_eV_per_atom": -0.957, "structure_is_from": "our own calculations"}], "energy_above_that_mixture_meV_per_atom": 48}, "structure": {"cell": {"a": 8.935}, "sites": [["Cs", "8c", 0.25, 0.25, 0.25], ["Pr", "4a", 0, 0, 0], ["Np", "4b", 0.5, 0.5, 0.5], ["O", "24e", 0.2726, 0, 0]], "relaxed_in": "r²SCAN", "before_relaxation": {"source": "a calculated one from the Alexandria database", "space_group": "Fm-3m", "cell": {"a": 8.993}, "sites": [["Cs", "8c", 0.25, 0.25, 0.25], ["Pr", "4a", 0, 0, 0], ["Np", "4b", 0.5, 0.5, 0.5], ["O", "24e", 0.272, 0, 0]]}}, "notes_on_the_results": {"notes": ["Through its 6 O, Pr shares corners with 6 Np. Through its 6 O, Np shares corners with 6 Pr. That count leaves out Cs.", "Formation energies here have false steps from one lanthanide to the next. In our tests against measurement, and relative to La₂O₃, the sesquioxides in plain r²SCAN are bound too weakly by 0.4 eV for each Pr, 0.25 for Nd and 0.1 for Sm, and too strongly for Tb to Tm. The steps are smaller in alloys. The energy above the hull mostly cancels these steps. These calculations overstate the lanthanides' contraction. In our r²SCAN tests against measured cells, insulators' volumes were typically 2% too large with Pr or Nd and 1 to 2% too small with Dy to Tm, against 0.5% too large with Y, La or Lu. Pr's filled 4f level can really lie above the anions' bands, and narrow the gap greatly. Pr₂O₃'s measured optical gap is 3.9 eV (quoted by Boust et al., arXiv:2110.00400), while in our test HSE06 gave 5.3 with Pr's 4f shell frozen. Pr is really tetravalent in oxides such as PrO₂, but is held trivalent here. By this crystal's formula, its anions need more than three electrons from each Pr, so it may really hold Pr⁴⁺, with another gap, a smaller volume and a lower energy.", "No moments survive from a start with parallel spins.", "The band gap is direct, at Γ.", "The earlier builds can't add it with PAW files that hold 4f electrons in the core. The two runs' gaps are 0.94 eV with the coupling and 1.37 eV without it, and the gap that is given adds that change to the ground state's own."]}, "run_times": {"relaxation_and_ground_state": ["The learned potential PET-OMat, first guess at the structure, which DFT may not use (10 atoms): 9 s on 4 vCPUs (AMD EPYC).", "Our DFT code, r²SCAN single point, 3 runs (10 atoms): from 9 s (6×6×6 k-mesh) to 33 s (4×4×4 k-mesh, spin-polarised) on 4 vCPUs (Intel Xeon), summing to 56 s.", "Our DFT code, r²SCAN relaxation (10 atoms, 4×4×4 k-mesh, 4 steps): 17 s on 4 vCPUs (Intel Xeon).", "Our DFT code, r²SCAN single point with band energies, 2 runs (10 atoms, 4×4×4 k-mesh): 10 s (bands at 32 k-points) and 10 s (bands at 13 k-points) on 4 vCPUs (Intel Xeon).", "Our DFT code, r²SCAN single point with band energies (10 atoms, 4×4×4 k-mesh, bands at 7 k-points): 8 s on 4 vCPUs (Intel Xeon).", "Our DFT code, r²SCAN+SOC single point with band energies (10 atoms, 4×4×4 k-mesh, bands at 7 k-points, with a search for the band edges over many further k-points): 64 s on 4 vCPUs (Intel Xeon).", "Together these used 12 vCPU-minutes."]}}